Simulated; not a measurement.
{"series": "The hop of an interstitial Cr in crystals with a gap, at the charge +2", "what_changes": "the host", "about": "These values are gathered from the members' own records, and the series may have further members that aren't given here. A pair of members is compared in the methods that have both. The methods disagree on it if two put it in opposite orders, each by more than any stated margin, and it's otherwise too close to tell if one is within that margin. Signs are counted likewise. A percentage is null where the mean size is within the margin. Agreement between methods doesn't show that they're right.", "quantities": [{"quantity": "the migration volume, in Å³", "methods_and_checks": ["Plane-wave PAW DFT, from supercells' stresses, with each method on its own lattice. This kind missed its check against measurements. The main methods missed five measured migration volumes, all small, by 93% of their mean size on average. Only one was in a host with a gap, germanium, where r²SCAN has the right sign but over twice the size. No saddle's anisotropy was checked. A migration volume can depend on the supercell's size, mostly in oxides and Ge. In r²SCAN a larger supercell changed 13 of 77 migration volumes by over 10% and 0.5 Å³, with a median of 19% among those. Ten of them were among the 32 in oxides, and two among the five in Ge."], "members": [{"member": "orthorhombic Si2N2O"}, {"member": "quartz-type GeO2"}, {"member": "rhombohedral LaAlO3", "note": "The atom that moves most is La."}, {"member": "zinc-blende BN", "r²SCAN": 1.7, "HSE06": 1.3, "PBEsol": 1.2}, {"member": "zinc-blende ZnSe", "r²SCAN": 9.6, "HSE06": 10.6, "PBEsol": 9.2}, {"member": "α-quartz"}, {"member": "β-Si3N4", "r²SCAN": 0.5, "HSE06": 0.5, "PBEsol": 0.6}]}]}